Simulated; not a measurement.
{"material": "amorphous Si₀.₆Ge₀.₄O₂ on monolayer MoSe₂", "family": "amorphous insulators on monolayer channels", "design": {"channel": "MoSe2", "host": "Si", "guest": "Ge", "share": 0.4, "nitrogen": 0}, "what": "one periodic stack of amorphous Si₀.₆Ge₀.₄O₂ and monolayer MoSe₂, with two interfaces", "formula": "Mo12Ge18H8O94Se24Si27", "method": "A stack is periodic, with one perfect trigonal prismatic sheet of 12 formula units between the two faces of a film of the insulator. The film was melted and quenched alone by the learned potential PET-MAD, with every mass set to 25 u, and four hydrogens on each face, which extra anions balance (two H₂O in an oxide). Restraints kept it within 21 Å, the anions apart, and each hydrogen on an anion near its face. That potential, with D3's dispersion, laid the sheet on the film and set the stack's height. Then r²SCAN+rVV10 relaxed its atoms for up to about eight steps at Γ, and r²SCAN at one other k-point lined up the sheet and the film's middle by the potentials at their atoms. The insulator's edges are medians over 6 cells of the glass alone, which PET-MAD quenched and r²SCAN relaxed. They are from PBE0 with 1/ε∞ of exact exchange, in one snapshot of PET-MAD's zero-point and 300 K vibrations. The sheet is cut from the 2H crystal, as r²SCAN+rVV10 relaxes that. Its edges are the free sheet's in HSE06, each moved as spin–orbit coupling moves r²SCAN's. The code is our DFT code, but for the crystal, the spin–orbit shifts and the glass's ε∞, which are VASP's. VASP is version 6.6.1, in our patched build r9 for the channel, and its unpatched build for the permittivity. Stacks and cells of the glass are tested by their structures, with limits of our own, and those that fail are left out of the means. A stack fails if its film flew apart in the melt, if its film is polarised, if it holds a molecule of N₂, or if it partly crystallised. A cell of the glass fails for either of the last two reasons, and also counts as partly crystallised if neighbouring cations' bond-order vectors q₆ overlap by over 0.5 on average. One with a bond between two anions is also run in r²SCAN on 2×2×2 k-points, and fails unless it has a gap of at least 0.5 eV there. Any that fail several tests are counted under only one. The method's own check against measurements was made without these tests. A film counts as polarised if its ions' formal charges, such as −2 for O, add up to a dipole of over 15 e Å, or if its potential varies by over 1 eV with depth. That potential is r²SCAN's at the atoms, less the bulk glass's, averaged over each of six layers 3 Å deep, and without the part that the two surfaces share in the median of this design's films.", "check_against_measurements": {"summary": "This method failed its check, against 20 barriers for holes by photoemission on MoS₂ and WS₂ of one or more layers. A change of insulator was 1.31 eV off (root mean square), where 0.5 was allowed and predicting no change gives 1.28. The values were 1.0 eV off, and the worst, one each of TiO₂ and ZnO, 2.5 eV. Three changes of channel on silica were 0.95 eV off, against 0.57. Six conduction edges by internal photoemission were from 0.4 eV too low to 1.4 eV too high. These figures are from before hydrogen was tethered to the anions in the melt. The channel's gap, which the barrier for electrons subtracts, is unchecked, as are the density, the permittivity and the bonds.", "properties": {}}, "caveats": ["A stack has a gap if r²SCAN gives it over 0.3 eV at its one k-point. The others are averaged in, and the mean is unsound if they are the majority.", "By our own rule, a cell is partly crystallised if its cations' strongest Bragg peak is over half a perfect crystal's. Glassy ones have 0.15 to 0.4 of it, and some lie between.", "The hybrid's gaps of these glasses can miss those of real films by about 2 eV either way. Silica's is 9.9 eV against a measured 8.9 (Afanas'ev and Stesmans, 2000).", "The quick quench leaves defects in some films, such as molecules of water, or silicon with under four anions."], "caution": "Some of these results are doubtful; see the notes after them.", "this_stack": {"electron_barrier_ev": 1.654, "hole_barrier_ev": 5.089, "r2scan_gap_at_one_k_point_ev": 2.0}, "mean_of_all_stacks": {"electron_barrier_ev": 1.373, "hole_barrier_ev": 5.37, "percent_with_a_gap": 100.0}, "stacks_in_the_mean": "5 of 16", "partly_crystallised": false, "strongest_bragg_peak_of_the_cations": 0.168, "closest_pair_across_without_hydrogen": {"atoms": "Se–O", "angstrom": 2.92}, "hydrogens_on_no_anion": 0, "oxygens_with_two_or_more_hydrogens": 1, "silicons_with_under_four_anions": 0, "quench_ps": 14.1, "structure_from_learned_potential": {"lattice_angstrom": [[11.46, 0.0, 0.0], [-5.73, 9.924, 0.0], [0.0, 0.0, 27.714]], "sites_fractional": [["Mo", 0.171, 0.6821, 0.0611], ["Se", 0.8393, 0.3482, 0.0007], ["Se", 0.8368, 0.348, 0.1207], ["Mo", 0.3379, 0.0149, 0.0598], ["Se", 0.0049, 0.6801, 0.0006], ["Se", 0.0028, 0.6817, 0.1202], ["Mo", 0.1714, 0.182, 0.0594], ["Se", 0.8382, 0.848, 0.9997], ["Se", 0.8377, 0.8481, 0.1192], ["Mo", 0.3399, 0.5146, 0.0613], ["Se", 0.0043, 0.1827, 0.0002], ["Se", 0.004, 0.1787, 0.1195], ["Mo", 0.5051, 0.8481, 0.0603], ["Se", 0.1718, 0.5138, 0.0035], ["Se", 0.1721, 0.5159, 0.1203], ["Mo", 0.5039, 0.3479, 0.0596], ["Se", 0.1714, 0.0146, 0.9999], ["Se", 0.1706, 0.0158, 0.1188], ["Mo", 0.6711, 0.6816, 0.0596], ["Se", 0.3381, 0.3495, 0.0001], ["Se", 0.3376, 0.3463, 0.1201], ["Mo", 0.8378, 0.0145, 0.0596], ["Se", 0.5035, 0.6809, 0.0004], ["Se", 0.5069, 0.6829, 0.1203], ["Mo", 0.6717, 0.1818, 0.0603], ["Se", 0.3373, 0.8466, 0.0005], ["Se", 0.3386, 0.8496, 0.1202], ["Mo", 0.8372, 0.5141, 0.0603], ["Se", 0.5051, 0.1813, 0.0002], ["Se", 0.504, 0.1818, 0.1195], ["Mo", 0.0042, 0.8479, 0.0597], ["Se", 0.6716, 0.5145, 1.0], ["Se", 0.6696, 0.5146, 0.1189], ["Mo", 0.0036, 0.3466, 0.0613], ["Se", 0.671, 0.0155, 0.0006], ["Se", 0.672, 0.0149, 0.1198], ["Si", 0.7701, 0.7493, 0.3536], ["O", 0.3634, 0.622, 0.5589], ["O", 0.9142, 0.8865, 0.3515], ["Si", 0.8863, 0.8808, 0.7154], ["Si", 0.0545, 0.8677, 0.2599], ["O", 0.6362, 0.9641, 0.7111], ["O", 0.6915, 0.5845, 0.7937], ["O", 0.6803, 0.4339, 0.3903], ["O", 0.0213, 0.2793, 0.6604], ["Si", 0.189, 0.6442, 0.8625], ["O", 0.3868, 0.6513, 0.2977], ["O", 0.5757, 0.462, 0.6811], ["O", 0.444, 0.2272, 0.4905], ["Ge", 0.7371, 0.0924, 0.3706], ["O", 0.6073, 0.7021, 0.5212], ["Si", 0.003, 0.5683, 0.6002], ["Ge", 0.5856, 0.5752, 0.5616], ["O", 0.2885, 0.2657, 0.8481], ["O", 0.2859, 0.4755, 0.3673], ["Ge", 0.7443, 0.2702, 0.3136], ["Ge", 0.1919, 0.8425, 0.641], ["O", 0.9905, 0.2119, 0.4861], ["O", 0.4381, 0.2288, 0.7327], ["O", 0.9997, 0.197, 0.2959], ["Si", 0.1385, 0.3234, 0.5034], ["O", 0.1402, 0.8794, 0.395], ["O", 0.746, 0.5261, 0.2292], ["O", 0.9336, 0.0331, 0.699], ["O", 0.2547, 0.2846, 0.2927], ["O", 0.5679, 0.0696, 0.6396], ["O", 0.7721, 0.2293, 0.6966], ["Si", 0.3555, 0.2762, 0.5209], ["Ge", 0.4988, 0.7632, 0.5345], ["O", 0.167, 0.3507, 0.5624], ["O", 0.8774, 0.3444, 0.2735], ["O", 0.6207, 0.3157, 0.3062], ["Si", 0.0912, 0.8266, 0.8467], ["O", 0.1675, 0.1206, 0.7804], ["Si", 0.0166, 0.336, 0.2722], ["O", 0.6532, 0.784, 0.3394], ["Si", 0.7608, 0.6585, 0.2556], ["O", 0.1372, 0.7446, 0.8826], ["O", 0.7137, 0.2297, 0.8802], ["O", 0.1557, 0.879, 0.2164], ["O", 0.3819, 0.1075, 0.8188], ["O", 0.5555, 0.6641, 0.7239], ["Si", 0.5507, 0.1868, 0.5119], ["O", 0.8768, 0.089, 0.393], ["O", 0.1099, 0.5711, 0.8131], ["Si", 0.254, 0.5733, 0.3316], ["O", 0.1311, 0.1238, 0.362], ["O", 0.1633, 0.4779, 0.4964], ["O", 0.9241, 0.5184, 0.5497], ["O", 0.6308, 0.6769, 0.2455], ["Si", 0.4864, 0.8031, 0.8254], ["O", 0.333, 0.8611, 0.6106], ["Ge", 0.0718, 0.7652, 0.7421], ["O", 0.7631, 0.6843, 0.4063], ["O", 0.0238, 0.8774, 0.7215], ["O", 0.0571, 0.3336, 0.2165], ["O", 0.5964, 0.1177, 0.471], ["Si", 0.0362, 0.4218, 0.789], ["O", 0.9192, 0.4714, 0.6452], ["O", 0.3028, 0.279, 0.6535], ["Ge", 0.3517, 0.3789, 0.3421], ["O", 0.5908, 0.965, 0.3966], ["O", 0.1352, 0.5552, 0.5928], ["O", 0.147, 0.9821, 0.8638], ["O", 0.5856, 0.8865, 0.8924], ["O", 0.1467, 0.5256, 0.9022], ["Si", 0.6926, 0.0824, 0.6702], ["O", 0.5653, 0.7167, 0.8274], ["O", 0.7839, 0.2663, 0.3751], ["O", 0.0885, 0.0203, 0.2738], ["O", 0.4595, 0.8206, 0.4815], ["O", 0.5235, 0.4831, 0.3232], ["Ge", 0.0505, 0.9671, 0.3912], ["O", 0.5579, 0.9001, 0.5735], ["Si", 0.8365, 0.6046, 0.8088], ["O", 0.9446, 0.6054, 0.3868], ["O", 0.7434, 0.9748, 0.4807], ["O", 0.1631, 0.8375, 0.7949], ["O", 0.1234, 0.3527, 0.8048], ["O", 0.127, 0.4722, 0.2986], ["Si", 0.529, 0.9351, 0.7541], ["Si", 0.4821, 0.9774, 0.5946], ["Si", 0.7833, 0.4848, 0.5258], ["O", 0.5893, 0.9657, 0.8101], ["Si", 0.4817, 0.1574, 0.7721], ["Si", 0.245, 0.111, 0.8297], ["O", 0.9988, 0.9836, 0.4492], ["O", 0.9228, 0.6175, 0.7598], ["Ge", 0.0936, 0.7317, 0.3604], ["Si", 0.755, 0.3161, 0.8301], ["O", 0.0471, 0.7249, 0.6099], ["O", 0.8094, 0.5394, 0.4707], ["Ge", 0.4144, 0.3444, 0.7018], ["O", 0.6829, 0.3241, 0.5289], ["O", 0.5679, 0.6399, 0.6166], ["O", 0.0772, 0.7822, 0.3023], ["O", 0.7971, 0.7618, 0.6759], ["O", 0.2167, 0.0039, 0.6463], ["Si", 0.9503, 0.1181, 0.6502], ["O", 0.8013, 0.4731, 0.8407], ["O", 0.464, 0.0276, 0.7431], ["Ge", 0.6283, 0.634, 0.6734], ["O", 0.8028, 0.8524, 0.7657], ["Ge", 0.5943, 0.968, 0.4595], ["O", 0.9023, 0.7878, 0.238], ["Ge", 0.6493, 0.7053, 0.7773], ["O", 0.178, 0.7645, 0.6975], ["Ge", 0.9353, 0.3584, 0.6826], ["Ge", 0.2322, 0.2964, 0.7906], ["O", 0.7779, 0.6493, 0.3137], ["Si", 0.1114, 0.1489, 0.305], ["O", 0.731, 0.5652, 0.5593], ["O", 0.3502, 0.732, 0.8574], ["Ge", 0.5596, 0.7462, 0.2847], ["Ge", 0.9021, 0.063, 0.4539], ["O", 0.04, 0.0911, 0.612], ["O", 0.7959, 0.0677, 0.6337], ["O", 0.4526, 0.4166, 0.5481], ["O", 0.2706, 0.1586, 0.5598], ["Si", 0.8036, 0.567, 0.4144], ["O", 0.0309, 0.4459, 0.7322], ["O", 0.4162, 0.2837, 0.3722], ["O", 0.9278, 0.7401, 0.8413], ["O", 0.3401, 0.4005, 0.7455], ["O", 0.6917, 0.0936, 0.3092], ["O", 0.5766, 0.8824, 0.2521], ["O", 0.6331, 0.2541, 0.7916], ["O", 0.4794, 0.0797, 0.5552], ["Ge", 0.2095, 0.1358, 0.6181], ["O", 0.2537, 0.2923, 0.4834], ["Si", 0.5682, 0.3802, 0.349], ["O", 0.211, 0.6745, 0.3585], ["O", 0.8868, 0.318, 0.8091], ["O", 0.4251, 0.779, 0.768], ["Si", 0.2082, 0.5102, 0.5543], ["H", 0.2375, 0.8821, 0.2265], ["H", 0.6801, 0.4416, 0.2434], ["H", 0.0913, 0.4154, 0.198], ["H", 0.6156, 0.9647, 0.2717], ["H", 0.6432, 0.2306, 0.8987], ["H", 0.6383, 0.9813, 0.8837], ["H", 0.1661, 0.4554, 0.8942], ["H", 0.6496, 0.8555, 0.8955]]}, "structure_after_r2scan": {"lattice_angstrom": [[11.46, 0.0, 0.0], [-5.73, 9.924, 0.0], [0.0, 0.0, 27.714]], "sites_fractional": [["Mo", 0.1306, 0.7108, 0.0615], ["Se", 0.7982, 0.3764, 0.0007], ["Se", 0.7965, 0.3755, 0.1211], ["Mo", 0.2974, 0.0429, 0.0607], ["Se", 0.9646, 0.7093, 0.0008], ["Se", 0.963, 0.7096, 0.1211], ["Mo", 0.1301, 0.2091, 0.0601], ["Se", 0.7975, 0.875, 0.0001], ["Se", 0.7967, 0.8757, 0.1203], ["Mo", 0.2977, 0.5427, 0.0609], ["Se", 0.9638, 0.21, 0.0001], ["Se", 0.9621, 0.2058, 0.1201], ["Mo", 0.4644, 0.8757, 0.0601], ["Se", 0.1289, 0.5435, 0.0027], ["Se", 0.1309, 0.5428, 0.1208], ["Mo", 0.4637, 0.3762, 0.0602], ["Se", 0.1307, 0.0423, 0.0004], ["Se", 0.1303, 0.0433, 0.1204], ["Mo", 0.6305, 0.7091, 0.0601], ["Se", 0.2969, 0.3767, 0.0003], ["Se", 0.297, 0.3752, 0.1204], ["Mo", 0.797, 0.0419, 0.0598], ["Se", 0.463, 0.7084, 0.0002], ["Se", 0.4651, 0.7097, 0.1205], ["Mo", 0.6311, 0.2098, 0.0605], ["Se", 0.2965, 0.8757, 0.0007], ["Se", 0.3002, 0.8775, 0.1204], ["Mo", 0.7977, 0.5425, 0.0608], ["Se", 0.4641, 0.2093, 0.0005], ["Se", 0.4643, 0.2101, 0.1205], ["Mo", 0.9639, 0.8758, 0.0606], ["Se", 0.6315, 0.5423, 0.0004], ["Se", 0.6299, 0.5427, 0.1201], ["Mo", 0.9626, 0.3745, 0.0612], ["Se", 0.6305, 0.0433, 0.0003], ["Se", 0.6312, 0.0424, 0.1201], ["Si", 0.7765, 0.747, 0.3537], ["O", 0.3755, 0.6157, 0.559], ["O", 0.9202, 0.8847, 0.3513], ["Si", 0.9027, 0.8711, 0.7153], ["Si", 0.062, 0.872, 0.2603], ["O", 0.6507, 0.9532, 0.7124], ["O", 0.708, 0.5763, 0.7929], ["O", 0.689, 0.4341, 0.3905], ["O", 0.0299, 0.2685, 0.6599], ["Si", 0.2059, 0.6228, 0.8634], ["O", 0.3909, 0.6435, 0.299], ["O", 0.5877, 0.4525, 0.6806], ["O", 0.4533, 0.2215, 0.4906], ["Ge", 0.7452, 0.0926, 0.37], ["O", 0.6187, 0.6954, 0.5218], ["Si", 0.0127, 0.5609, 0.6004], ["Ge", 0.5951, 0.5682, 0.5625], ["O", 0.2981, 0.2481, 0.8478], ["O", 0.293, 0.4761, 0.3703], ["Ge", 0.7499, 0.2702, 0.3132], ["Ge", 0.203, 0.835, 0.6401], ["O", 0.9986, 0.2069, 0.4873], ["O", 0.4508, 0.2117, 0.7284], ["O", 0.0071, 0.1999, 0.2957], ["Si", 0.1475, 0.3173, 0.5042], ["O", 0.1491, 0.8817, 0.3938], ["O", 0.7553, 0.5314, 0.2271], ["O", 0.9496, 0.0234, 0.6986], ["O", 0.2628, 0.2885, 0.2945], ["O", 0.5758, 0.0532, 0.6406], ["O", 0.7809, 0.2182, 0.6955], ["Si", 0.3649, 0.2701, 0.5211], ["Ge", 0.5091, 0.7559, 0.5333], ["O", 0.1767, 0.3449, 0.5632], ["O", 0.8839, 0.3459, 0.2736], ["O", 0.6227, 0.3107, 0.3077], ["Si", 0.1097, 0.809, 0.8463], ["O", 0.1833, 0.1026, 0.7795], ["Si", 0.0248, 0.3405, 0.2731], ["O", 0.659, 0.7816, 0.3403], ["Si", 0.7669, 0.6597, 0.2556], ["O", 0.1519, 0.7233, 0.8817], ["O", 0.7142, 0.2135, 0.8771], ["O", 0.1686, 0.8977, 0.2176], ["O", 0.4008, 0.0991, 0.8175], ["O", 0.5702, 0.6555, 0.7252], ["Si", 0.5607, 0.1813, 0.5114], ["O", 0.8851, 0.0914, 0.3936], ["O", 0.1243, 0.5511, 0.814], ["Si", 0.2602, 0.5727, 0.3341], ["O", 0.1361, 0.1254, 0.3628], ["O", 0.1747, 0.4725, 0.497], ["O", 0.9336, 0.5114, 0.5499], ["O", 0.6347, 0.6751, 0.2465], ["Si", 0.506, 0.7971, 0.8282], ["O", 0.3411, 0.854, 0.6072], ["Ge", 0.0878, 0.7542, 0.7414], ["O", 0.7707, 0.6832, 0.4067], ["O", 0.0398, 0.8665, 0.7207], ["O", 0.0763, 0.3494, 0.2184], ["O", 0.5992, 0.1071, 0.4703], ["Si", 0.0462, 0.4037, 0.7889], ["O", 0.9306, 0.4619, 0.6451], ["O", 0.3129, 0.2717, 0.6541], ["Ge", 0.3593, 0.3812, 0.344], ["O", 0.5994, 0.9613, 0.3953], ["O", 0.147, 0.5515, 0.5927], ["O", 0.1674, 0.965, 0.8633], ["O", 0.5897, 0.8844, 0.8916], ["O", 0.167, 0.5016, 0.9014], ["Si", 0.7025, 0.069, 0.6708], ["O", 0.5906, 0.716, 0.8292], ["O", 0.7902, 0.2656, 0.3747], ["O", 0.0945, 0.023, 0.2752], ["O", 0.4686, 0.8092, 0.4795], ["O", 0.5302, 0.483, 0.3244], ["Ge", 0.0573, 0.9668, 0.3904], ["O", 0.5683, 0.8954, 0.5707], ["Si", 0.8523, 0.5932, 0.8073], ["O", 0.9536, 0.6073, 0.3864], ["O", 0.7504, 0.9704, 0.4804], ["O", 0.1809, 0.8216, 0.7939], ["O", 0.1269, 0.3255, 0.8001], ["O", 0.1283, 0.4717, 0.3036], ["Si", 0.542, 0.923, 0.7552], ["Si", 0.4925, 0.9705, 0.5938], ["Si", 0.7944, 0.48, 0.5251], ["O", 0.6024, 0.9602, 0.8108], ["Si", 0.4954, 0.1447, 0.7695], ["Si", 0.2603, 0.095, 0.8294], ["O", 0.0048, 0.9802, 0.4487], ["O", 0.9376, 0.6069, 0.7579], ["Ge", 0.1023, 0.7336, 0.3595], ["Si", 0.7647, 0.3021, 0.8278], ["O", 0.0557, 0.7173, 0.6102], ["O", 0.8215, 0.5398, 0.4707], ["Ge", 0.4277, 0.3332, 0.7019], ["O", 0.6954, 0.3191, 0.526], ["O", 0.5797, 0.6327, 0.6179], ["O", 0.0833, 0.7805, 0.3012], ["O", 0.8111, 0.7516, 0.676], ["O", 0.2292, 0.9968, 0.6456], ["Si", 0.9609, 0.1074, 0.6502], ["O", 0.8152, 0.4598, 0.838], ["O", 0.4736, 0.0114, 0.742], ["Ge", 0.6415, 0.6253, 0.6744], ["O", 0.8209, 0.8447, 0.7657], ["Ge", 0.6009, 0.9599, 0.4581], ["O", 0.908, 0.7915, 0.24], ["Ge", 0.6671, 0.699, 0.7782], ["O", 0.1932, 0.7555, 0.6957], ["Ge", 0.9447, 0.3477, 0.6827], ["Ge", 0.2427, 0.2772, 0.7903], ["O", 0.7828, 0.6464, 0.3138], ["Si", 0.1187, 0.1527, 0.3057], ["O", 0.7388, 0.5556, 0.5597], ["O", 0.3667, 0.7124, 0.8582], ["Ge", 0.5634, 0.7429, 0.286], ["Ge", 0.9092, 0.0603, 0.4538], ["O", 0.0514, 0.0828, 0.6114], ["O", 0.8055, 0.0538, 0.6341], ["O", 0.4606, 0.411, 0.5483], ["O", 0.2814, 0.1524, 0.5601], ["Si", 0.8129, 0.5672, 0.4143], ["O", 0.039, 0.4341, 0.7324], ["O", 0.4231, 0.2857, 0.3744], ["O", 0.9465, 0.7272, 0.84], ["O", 0.3575, 0.3866, 0.7476], ["O", 0.6997, 0.0937, 0.3086], ["O", 0.5743, 0.8776, 0.2544], ["O", 0.6479, 0.2445, 0.7871], ["O", 0.4949, 0.08, 0.5565], ["Ge", 0.2208, 0.129, 0.6184], ["O", 0.2615, 0.2848, 0.4841], ["Si", 0.5744, 0.3793, 0.3499], ["O", 0.222, 0.6793, 0.3598], ["O", 0.8968, 0.3009, 0.8088], ["O", 0.4427, 0.7676, 0.7703], ["Si", 0.2196, 0.5047, 0.5548], ["H", 0.2033, 0.8371, 0.2152], ["H", 0.6702, 0.449, 0.2287], ["H", 0.0992, 0.4288, 0.1996], ["H", 0.6181, 0.9621, 0.2727], ["H", 0.6206, 0.1726, 0.8854], ["H", 0.6588, 0.9756, 0.8835], ["H", 0.229, 0.4696, 0.907], ["H", 0.6319, 0.8435, 0.9097]]}, "definitions": "The barrier for holes is the channel's valence edge less the insulator's, and that for electrons is the insulator's conduction edge less the channel's. By our own rule, the glass's valence edge passes over one filled level for every 20 anions, which in oxides usually puts it 0.2 to 0.7 eV under the highest, and with nitrogen can put it further. Its conduction edge passes over up to as many empty levels that are spread over fewer than ten atoms.", "notes_on_the_results": {"caveats": ["The barriers rest on the dipoles of the film's faces, which the potential and the assumed amount of hydrogen set, and the standard errors leave that out. The potential feels no long-range field, and nothing keeps a film unpolarised. So a stack's barriers are for the film's middle, between faces whose own can differ by up to 1 eV in the stacks that count. An insulator that is grown on a sheet may meet it quite differently, and its screening of the sheet's gap isn't included."]}, "run_times": ["r²SCAN and HSE06 on the channel in our DFT code, 2 runs (3 to 12 atoms): 10 to 58 s each on 16 vCPUs (AMD EPYC).", "melt, quench and vibrations of the glass with PET-MAD, 6 runs (114 atoms): 1,279 to 2,424 s each on 4 vCPUs (AMD EPYC, Intel Xeon).", "r²SCAN relaxation of the glass in our DFT code, 6 runs (114 atoms): 92 to 279 s each on 16 vCPUs (AMD EPYC, Intel Xeon).", "levels of the glass in our DFT code, once with HSE06 and twice with dielectric-dependent PBE0, 6 runs (114 atoms): 265 to 495 s each on 16 vCPUs (AMD EPYC, Intel Xeon).", "melt and quench of the film with PET-MAD, 16 runs (147 atoms): 1,094 to 2,030 s each on 4 vCPUs (AMD EPYC, Intel Xeon).", "relaxation of the sheet on the film with PET-MAD and D3, 16 runs (183 atoms): 310 to 762 s each on 4 vCPUs (AMD EPYC, Intel Xeon).", "r²SCAN+rVV10 relaxation of the stack in our DFT code, 16 runs (183 atoms): 74 to 275 s each on 16 vCPUs (AMD EPYC)."]}